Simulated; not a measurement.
{"formula": "La3MnFe8", "space_group": "R3m", "property": "electric field gradients and quadrupole couplings", "method": {"name": "r²SCAN", "program": "dft", "known_error": "In our tests on 74 crystals, none a known magnet or with a U, 83 quadrupole couplings lay typically 10% from the measured ones, but small ones can be far off, and in four salts with nearly degenerate d orbitals Fe's Mössbauer splittings were mostly 1.6 to 3 times too large."}, "notes": ["The gradients are for atoms at rest. Vzz is the tensor's principal value of largest size. A coupling is the size of eQVzz/h, for the isotope's tabulated quadrupole moment Q (Stone, IAEA, INDC(NDS)-0833, 2021). A site's number counts its element's sites in the structure's order.", "The gradients are those of the magnetic state, whose order, uneven filling of the orbitals or slight distortion can give a site a gradient or an asymmetry that the structure's symmetry forbids. Where it makes a site's atoms differ, the largest is given. An NQR line leaves out the hyperfine field of that order, which would split it.", "The remaining notes are on the crystal's structure and ground state.", "r²SCAN puts the magnetic metals Cr, Fe and Co too low in energy beside many of their compounds, so one that has been made can seem unstable, most of all where that element is among its competing phases.", "r²SCAN can give a metal moments that are too large, or that the real one lacks, and can choose the wrong order."], "values": {"sites": {"La1": {"Vzz_1e21_V_per_m2": 19.6, "asymmetry": 0.0, "isotope": "139La", "quadrupole_coupling_size_MHz": 97.5, "highest_NQR_line_MHz": 20.9}, "La2": {"Vzz_1e21_V_per_m2": -3.75, "asymmetry": 0.0, "isotope": "139La", "quadrupole_coupling_size_MHz": 18.7, "highest_NQR_line_MHz": 4.01}, "La3": {"Vzz_1e21_V_per_m2": -12.6, "asymmetry": 0.0, "isotope": "139La", "quadrupole_coupling_size_MHz": 62.6, "highest_NQR_line_MHz": 13.4}, "Mn": {"Vzz_1e21_V_per_m2": -0.43, "asymmetry": 0.0, "Vzz_axis": "along c (towards a neighbouring La)", "isotope": "55Mn", "quadrupole_coupling_size_MHz": 3.39, "highest_NQR_line_MHz": 1.02}, "Fe1": {"Vzz_1e21_V_per_m2": -8.74, "asymmetry": 0.0}, "Fe2": {"Vzz_1e21_V_per_m2": -8.26, "asymmetry": 0.0}, "Fe3": {"Vzz_1e21_V_per_m2": -8.59, "asymmetry": 0.38}, "Fe4": {"Vzz_1e21_V_per_m2": -8.3, "asymmetry": 0.4}}}, "structure": {"cell": {"a": 5.212, "c": 25.559}, "sites": [["La", "3a", 0, 0, 0], ["La", "3a", 0, 0, 0.1291], ["La", "3a", 0, 0, 0.5101], ["Mn", "3a", 0, 0, 0.6324], ["Fe", "3a", 0, 0, 0.3173], ["Fe", "3a", 0, 0, 0.8187], ["Fe", "9b", 0.1667, 0.8333, 0.904], ["Fe", "9b", 0.1703, 0.8297, 0.3972]], "relaxed_in": "r²SCAN", "starting_structure": "a guess, made by putting other elements into a known structure and scaling its cell"}, "ground_state": {"method": "r²SCAN", "program": "dft", "energy_above_hull_meV_per_atom": 196, "magnetic_order": "ferromagnetic"}, "notes_on_the_results": {"notes": ["By Löwdin's projections, Mn's d orbitals hold 5.55 electrons, and dxy + dx²−y² − (dxz + dyz)/2 − dz² is −0.01, with z along the axis of Vzz. These counts move charge from anions to cations, so they compare only between sites with like neighbours, and to about 0.03 electron. A positive imbalance makes Vzz more positive, but uneven p orbitals, which aren't counted, often outweigh it.", "At La1, La2, La3, Fe1, Fe2, Fe3 and Fe4, a coarser mesh of k-points may change the gradient by up to a quarter, or by 0.04 × 10²¹ V/m² where it is small."]}, "run_times": {"this_property": ["r²SCAN single point with electric field gradients, 2 runs (12 atoms, spin-polarised): 51 s (500 k-points) and 70 s (864 k-points) on 16 vCPUs (AMD EPYC).", "r²SCAN single point (12 atoms, 512 k-points, spin-polarised): 99 s on 16 vCPUs (Intel Xeon).", "Together these used 59 vCPU-minutes."]}}